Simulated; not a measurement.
{"formula": "U2Fe3Si5", "space_group": "Ibam", "property": "altermagnetism and spin splitting", "method": {"name": "r²SCAN", "program": "dft", "known_error": "Its classing of a given order agreed with a second analysis for all 137 antiferromagnets in our tests, so it is as sure as the calculated order and structure."}, "notes": ["These values belong to the calculated collinear order, which may well not be the real one, and another order would have others.", "The values leave out spin–orbit coupling.", "The remaining notes are on the crystal's structure and ground state.", "r²SCAN puts the magnetic metals Cr, Fe and Co too low in energy beside many of their compounds, so one that has been made can seem unstable, most of all where that element is among its competing phases.", "A partly filled 5f shell has several states in r²SCAN, and a calculation can end in one that is up to 0.1 eV per atom above the lowest, with another gap and another ranking of the magnetic orders. In our tests, r²SCAN's volumes for metals with moments on uranium ran from 4% too small to 7% too large. An order of the 5f electrons can distort a crystal far more here than it really does: in our tests it strained a cubic one by 3.5%.", "The moments on uranium are the spins alone, without the orbital moment, which opposes the spin and is usually as large or larger. The real moments on uranium, and their order, may be quite different, and in many such metals they vanish.", "DFT can miss strong correlation in the 5f bands of uranium, so the real states at the Fermi level may be quite different.", "r²SCAN can give a metal moments that are too large, or that the real one lacks, and can choose the wrong order."], "caution": "The crystal's structure or ground state is in some doubt; see the notes after the results.", "values": {"is_altermagnet": false, "largest_spin_moment_within_a_sphere_μB": 2.1, "best_other_order_less_best_altermagnet_meV_per_magnetic_atom": -39}, "structure": {"cell": {"a": 9.437, "b": 11.712, "c": 5.435}, "sites": [["U", "8j", 0.2274, 0.3639, 0], ["Fe", "4a", 0, 0, 0.25], ["Fe", "8j", 0.0964, 0.6455, 0], ["Si", "4b", 0.5, 0, 0.25], ["Si", "8g", 0, 0.21, 0.25], ["Si", "8j", 0.163, 0.0941, 0]], "relaxed_in": "r²SCAN", "starting_structure": "a calculated one from the Materials Project"}, "ground_state": {"method": "r²SCAN", "program": "dft", "energy_above_hull_meV_per_atom": 8, "magnetic_order": "antiferromagnetic"}, "notes_on_the_results": {"notes": ["In the calculated order, spins are opposed in all of the Fe1–Fe1 pairs at 2.72 Å and in all of the Fe2–U pairs at 2.99 Å. An element's sites are numbered as they come in the structure. The real crystal's pattern can be another.", "It isn't an altermagnet, since a translation takes one spin's atoms to the other's, which makes the two spins' bands the same at every k-point. Of the orders that were searched, the best altermagnet lies 39 meV per U or Fe atom higher. That compares the best order of each sort on the structure and k-points of the search's rougher runs, and so leaves out what each gains by relaxing.", "The remaining notes are on the crystal's structure and ground state.", "The crystal's relaxation began in space group C2/c with 20 atoms in the primitive cell, and ended within 0.03 Å of the higher symmetry of space group Ibam.", "The crystal lies 8 meV per atom above another structure of this formula, one from the Materials Project in space group Ibam too but with its atoms arranged differently.", "In its magnetic order, a distortion shifts atoms by up to 0.03 Å, which is averaged out in the structure that is given."]}}